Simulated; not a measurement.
{"material": "amorphous HfAl₂O₅", "defect": "Si in place of Al", "method": "These results are calculated by density functional theory, in the hybrid HSE06 unless a key names another functional. The film is modelled by 6 periodic cells, with no surface, which were chosen from 8 for a low energy and a wide gap. First the learned potential PET-MAD-S 1.6 quenched them from the melt at about 70 K/ps, with springs to keep hot anions from pairing. r²SCAN then aged each by keeping whichever of over 100 local disturbances lowered it, and r²SCAN+rVV10 relaxed it to zero stress. Plain r²SCAN then relaxed its atoms once more. Each site is a random Al atom of a cell. The film only relaxes about the defect, and isn't melted or annealed with it, so an impurity that was there during growth may be bonded otherwise. Our plane-wave PAW DFT code relaxed each charge at fixed volume and spin, first in r²SCAN (500 eV) from distorted starts and from the neighbouring charges' structures, and then in HSE06 (450 eV) from the best of those, at the k-point (¼, ¼, ¼), with Γ too for the band edges. Spin–orbit coupling and zero-point motion are left out. Charged cells have Kumagai and Oba's correction, and vertical levels that of Gake et al., both in our own code, with the film's dielectric constants from perturbation theory in r²SCAN, at Γ in one to three of its cells.", "known_error": "In our tests, mostly on vacancies, H and main-group guests in oxides and nitrides, a site's thermodynamic level in HSE06 moved by 0.05 eV in VASP at the same structures (root mean square), by 0.2 in a cell four times as large, and by 0.2 with 60% more starts, which moved a mean of six sites by 0.1. Most hardly moved, and a few by 1 eV or more. Those starts moved HSE06's vertical levels by 0.4 eV, and formation energies in both HSE06 and r²SCAN by 0.2, apart from two sites in Si₃N₄. Where we compared them, HSE06's gaps of such cells lay from about 1.5 eV under measured ones (SiO₂ and AlN) to about 1 over (Nb₂O₅), so whether a level near an edge is in a real film's gap isn't settled.", "check_against_measurements": "In HSE06, eleven vertical levels in amorphous oxides were 0.9 eV from measured absorption, photoemission and detrapping energies (root mean square), which misses our bar of 0.6, though an absorption also has the attraction that these leave out. The error in a change was 1.2 eV, against 2.1 for predicting none. HSE06's thermodynamic levels in two silicate glasses failed against redox potentials in melts: under 80% of pairs were in order, and changes were worse than predicting none. A melt compensates each charge and these cells don't, and the errors follow the defect's charge, by about 1 eV for each unit.", "definitions": "A level is the Fermi level at which two relaxed charges are equal in energy, whatever barrier lies between them. A vertical level keeps the atoms of its first charge, and has no attraction between electron and hole. Each method's edges are its own highest filled and lowest empty levels of the same cell with nothing added. They can be tail states, and they and the film's own traps can lie on the miscoordinated atoms that a fast quench leaves. U is the level at which a charge gains an electron less that at which it loses one. It is given only at sites where every carrier is on or beside the defect, and the spin on the Si changes in both steps with no bond between anions made or broken, so its mean needn't be the difference of the mean levels. A carrier counts as spread if under about half of it lies in a sphere of 15 atoms' volume. So small a cell can't hold a shallow, hydrogen-like state. A state with no unpaired electron is spin-restricted. Each method has its own state of each charge, which is the lowest that it found, except that one with a spread carrier has to be 0.7 eV lower to count, and one with a carrier trapped elsewhere 0.5 eV. Charges that weren't tried can be lower, as the film itself can trap further carriers. A bond is any contact within 0.45 Å of the covalent radii's sum that no third atom bridges at over 80°. Formation energies have the Fermi level at the method's own valence edge, and exchange atoms with Si and fcc Al. They leave out what the glass itself gained, where undoing the defect shows a gain. If the Si held all the change, its formal valence would be the charge plus 3. An atom's spin or share is that in its Voronoi cell.", "charges_tried": ["+1", "0", "−1"], "site": "1 of 6", "place_angstrom": [5.56, 7.41, 4.66], "bonds_of_the_Al_that_was_there_in_r2scan": "O at 1.74, O at 1.79, O at 1.89, O at 1.89, O at 1.92 Å", "the_host_cells_atoms_by_number_of_bonds_in_r2scan": {"Al": {"4": 7, "5": 19, "6": 2}, "Hf": {"5": 1, "6": 4, "7": 8, "8": 1}, "O": {"2": 2, "3": 48, "4": 20}}, "structure_before_relaxing_made_from_the_r2scan_host": {"lattice_angstrom": [[10.701, 0.429, -0.087], [0.432, 10.55, 0.058], [-0.091, 0.06, 11.03]], "positions_angstrom": {"Al1": [8.18, 1.33, 3.96], "Al2": [1.84, 8.14, 5.42], "Al3": [6.03, 7.65, 1.26], "Al4": [7.5, 6.1, 3.25], "Al5": [4.05, 1.26, 1.24], "Al6": [1.04, 1.0, 4.58], "Al7": [5.02, 3.07, 10.17], "Al8": [5.67, 1.06, 7.17], "Al9": [3.54, 5.79, 11.49], "Al10": [9.41, 4.62, 0.32], "Al11": [4.93, 4.91, 3.36], "Al12": [7.87, 7.43, 9.69], "Al13": [9.04, 1.75, 6.68], "Al14": [6.92, 3.25, 7.72], "Al15": [5.75, 8.58, 8.24], "Al16": [3.57, 0.97, 8.9], "Al17": [7.53, 7.32, 6.59], "Al18": [1.52, 2.68, 6.97], "Al19": [4.56, 9.72, 5.93], "Al20": [3.55, 9.8, 3.42], "Al21": [8.38, 9.15, 2.15], "Al22": [6.75, 5.09, 10.49], "Al23": [1.27, 4.99, 5.55], "Al24": [7.17, 3.0, 2.05], "Al25": [10.53, 2.21, 2.16], "Al26": [9.54, 9.46, 4.95], "Al27": [5.02, 1.67, 4.08], "Hf28": [1.59, 10.29, 7.63], "Hf29": [3.28, 8.94, -0.15], "Hf30": [6.68, 10.73, 10.71], "Hf31": [8.6, 4.65, 5.59], "Hf32": [10.26, 10.85, 10.45], "Hf33": [10.01, 4.77, 8.39], "Hf34": [0.98, 8.99, 2.26], "Hf35": [10.34, 6.63, 2.71], "Hf36": [1.98, 3.88, 2.41], "Hf37": [4.54, 4.37, 6.23], "Hf38": [2.85, 7.07, 8.22], "Hf39": [10.35, 7.93, 7.48], "Hf40": [1.39, 2.87, 10.62], "Hf41": [0.49, 6.99, 10.68], "O42": [7.77, 4.12, 0.75], "O43": [2.21, -0.12, 9.38], "O44": [5.91, 6.91, 2.87], "O45": [2.28, 8.47, 3.8], "O46": [3.92, 5.57, 7.66], "O47": [8.78, 2.19, 2.43], "O48": [4.36, 7.45, 0.81], "O49": [1.09, 3.23, 8.57], "O50": [11.25, 6.41, 8.71], "O51": [6.91, 9.18, 9.52], "O52": [6.84, 9.27, 1.28], "O53": [7.34, 1.5, 7.35], "O54": [7.25, 6.62, 4.98], "O55": [9.96, 6.26, 0.68], "O56": [0.4, 1.39, 6.24], "O57": [4.9, 4.82, 10.82], "O58": [1.22, 8.4, 8.51], "O59": [2.63, 2.28, 1.32], "O60": [0.47, 9.01, 6.15], "O61": [5.11, 2.75, 7.21], "O62": [5.61, 2.14, 0.77], "O63": [2.95, 10.68, 4.95], "O64": [8.56, 2.8, 5.08], "O65": [6.7, 4.52, 6.45], "O66": [4.15, 0.7, 2.89], "O67": [4.6, 5.9, 4.83], "O68": [1.1, 2.42, 3.57], "O69": [1.18, 7.02, 1.69], "O70": [2.02, 4.62, 0.33], "O71": [8.42, 10.05, 3.61], "O72": [3.07, 8.68, 6.64], "O73": [6.48, 3.74, 9.33], "O74": [4.26, 8.16, 9.1], "O75": [5.04, 10.22, 7.71], "O76": [9.79, 9.53, 1.17], "O77": [8.03, 0.95, 10.65], "O78": [5.19, 0.65, 5.5], "O79": [3.66, 5.06, 2.17], "O80": [6.91, 6.78, 0.01], "O81": [4.58, 10.53, 11.15], "O82": [8.78, 3.42, 7.53], "O83": [1.17, 5.21, 3.82], "O84": [10.11, 3.74, 10.13], "O85": [3.32, 2.5, 9.88], "O86": [9.06, 6.25, 7.04], "O87": [5.36, 1.34, 9.22], "O88": [10.69, 4.52, 6.23], "O89": [0.11, 0.19, 3.27], "O90": [10.96, 1.52, 0.46], "O91": [6.58, 1.87, 3.36], "O92": [1.4, 6.61, 6.29], "O93": [8.47, 5.59, 9.7], "O94": [8.94, 0.54, 5.42], "O95": [8.76, 8.59, 6.32], "O96": [2.52, 6.86, 10.29], "O97": [2.85, 9.69, 1.76], "O98": [2.57, 1.3, 7.43], "O99": [10.47, 8.35, 3.78], "O100": [6.9, 7.16, 8.23], "O101": [4.43, 3.36, 4.22], "O102": [6.62, 4.52, 2.99], "O103": [9.51, 8.24, 9.44], "O104": [2.5, 3.84, 6.05], "O105": [8.4, 7.4, 2.43], "O106": [5.84, 8.25, 6.37], "O107": [10.1, 0.73, 8.36], "O108": [1.08, 8.97, 11.05], "O109": [10.76, 3.94, 1.51], "O110": [9.09, 5.32, 3.73], "O111": [4.79, 8.92, 4.29], "Si112": [5.56, 7.41, 4.66]}}, "gap_in_hse06_ev": 5.98, "gap_in_r2scan_ev": 4.72, "levels": [{"charges": "+1/0", "above_valence_edge_in_hse06_ev": 5.11, "below_conduction_edge_in_hse06_ev": 0.87, "above_valence_edge_in_r2scan_ev": 4.29, "notes_on_hse06": ["Here a carrier lies mainly on the film's atoms beyond the defect's first neighbours at charge 0, in a trap that the film has anyway or that the defect made."]}, {"charges": "0/−1", "above_valence_edge_in_hse06_ev": 4.21, "below_conduction_edge_in_hse06_ev": 1.77, "above_valence_edge_in_r2scan_ev": 3.34, "notes_on_hse06": ["Here a carrier lies mainly on the film's atoms beyond the defect's first neighbours at charge 0, in a trap that the film has anyway or that the defect made."]}, {"charges": "+1/−1", "above_valence_edge_in_hse06_ev": 4.66, "below_conduction_edge_in_hse06_ev": 1.32, "above_valence_edge_in_r2scan_ev": 3.82}], "vertical_levels": [{"from_charge": "−1", "to_charge": "0", "above_valence_edge_in_hse06_ev": 1.07, "below_conduction_edge_in_hse06_ev": 4.91}], "states_in_hse06": [{"charge": "+1", "unpaired_electrons": 0, "lowest_of_the_charges_tried_at_fermi_levels": "below 4.66 eV", "formation_energy_in_r2scan_ev": -1.67, "correction_included_in_hse06_ev": 0.14, "bonds_of_the_added_Si": "O at 1.63, O at 1.65, O at 1.66, O at 1.67 Å", "unpaired_electrons_tried_in_either_method": [0], "starts": {"HSE06": 1, "r²SCAN": 9}, "largest_force_ev_per_angstrom": 0.026, "relaxed_positions_of_atoms_that_moved_over_0.15_angstrom": {"Al2": [1.65, 8.17, 5.32], "Al4": [7.37, 6.33, 3.42], "Al7": [4.96, 3.23, 10.23], "Al8": [5.54, 1.16, 7.1], "Al9": [3.55, 5.9, 11.38], "Al11": [4.93, 5.06, 3.09], "Al13": [8.9, 1.44, 7.08], "Al15": [5.83, 8.69, 8.31], "Al16": [3.46, 0.98, 9.17], "Al17": [7.66, 6.87, 6.62], "Al18": [1.82, 2.58, 6.97], "Al19": [4.28, 10.15, 5.88], "Al20": [3.66, 9.67, 3.34], "Al23": [1.42, 4.96, 5.54], "Al24": [7.41, 3.22, 2.34], "Al27": [4.92, 1.78, 3.81], "Hf31": [8.86, 4.41, 5.61], "Hf33": [10.13, 4.67, 8.39], "Hf36": [2.19, 3.89, 2.44], "Hf37": [4.59, 4.78, 6.58], "Hf38": [3.02, 7.21, 8.04], "O43": [1.89, 0.11, 9.48], "O44": [5.81, 6.86, 2.72], "O46": [3.71, 5.37, 8.18], "O47": [8.9, 2.27, 2.63], "O48": [4.42, 7.58, 0.63], "O49": [1.13, 3.01, 8.53], "O53": [7.22, 1.52, 7.46], "O54": [6.81, 7.06, 5.04], "O56": [0.73, 1.31, 6.23], "O57": [4.98, 4.88, 10.93], "O60": [0.36, 8.98, 6.25], "O61": [5.29, 3.03, 7.1], "O62": [5.46, 2.01, 0.52], "O63": [3.08, 10.76, 4.67], "O64": [8.14, 2.82, 5.01], "O65": [6.98, 4.93, 6.6], "O66": [4.31, 0.49, 2.72], "O67": [4.5, 5.82, 4.67], "O72": [2.88, 9.0, 6.55], "O74": [4.21, 8.52, 9.0], "O75": [5.59, 9.87, 7.07], "O76": [9.75, 9.66, 1.26], "O78": [4.93, 1.06, 5.4], "O79": [3.55, 5.4, 2.08], "O81": [4.42, 10.6, 10.91], "O82": [8.87, 3.27, 7.51], "O86": [9.24, 6.11, 7.03], "O87": [5.21, 1.05, 8.93], "O88": [10.88, 4.4, 6.21], "O91": [6.56, 1.91, 3.2], "O92": [1.58, 6.61, 6.26], "O95": [8.76, 8.37, 6.31], "O98": [2.91, 1.1, 7.41], "O99": [10.58, 8.39, 3.9], "O100": [6.91, 7.29, 8.12], "O101": [4.12, 3.36, 3.41], "O102": [6.67, 4.63, 3.15], "O104": [2.74, 3.88, 6.08], "O105": [8.39, 7.52, 2.55], "O106": [4.73, 7.12, 6.64], "O107": [9.95, 0.62, 8.33], "O110": [8.97, 5.6, 4.0], "O111": [4.79, 8.81, 4.55], "Si112": [5.17, 7.3, 5.05]}}, {"charge": "0", "unpaired_electrons": 1, "carriers": "some trapped elsewhere in the film", "formation_energy_in_r2scan_ev": 2.62, "bonds_of_the_added_Si": "O at 1.57, O at 1.62, O at 1.66, O at 1.66 Å", "atoms_with_most_spin": [{"atom": "Hf36", "spin": 0.43, "from_the_added_atom_angstrom": 5.4, "bonds": "O at 2.06, O at 2.09, O at 2.11, O at 2.12, O at 2.18, O at 2.33 Å"}, {"atom": "Hf35", "spin": 0.27, "from_the_added_atom_angstrom": 5.5, "bonds": "O at 2.03, O at 2.10, O at 2.10, O at 2.13, O at 2.13, O at 2.22 Å"}], "other_minima": [{"uncorrected_energy_over_this_in_hse06_ev": 0.22, "unpaired_electrons": 1}, {"uncorrected_energy_over_this_in_hse06_ev": 0.85, "unpaired_electrons": 1, "carriers": "on or beside the defect"}], "unpaired_electrons_tried_in_either_method": [1], "starts": {"HSE06": 3, "r²SCAN": 17}, "largest_force_ev_per_angstrom": 0.038, "relaxed_positions_of_atoms_that_moved_over_0.15_angstrom": {"Al2": [1.52, 8.1, 5.26], "Al4": [7.59, 6.22, 3.24], "Al5": [3.9, 1.25, 1.16], "Al8": [5.51, 1.08, 7.19], "Al11": [4.82, 4.86, 3.26], "Al13": [8.92, 1.48, 7.08], "Al15": [5.82, 8.65, 8.42], "Al16": [3.45, 0.89, 9.24], "Al17": [7.58, 7.18, 6.54], "Al18": [1.9, 2.49, 7.08], "Al19": [4.3, 10.06, 5.91], "Al22": [6.79, 4.99, 10.62], "Al23": [1.34, 4.97, 5.68], "Al24": [7.71, 3.43, 2.64], "Al25": [10.63, 2.09, 2.1], "Al26": [9.53, 9.55, 5.09], "Al27": [5.06, 1.76, 3.93], "Hf32": [10.26, 10.68, 10.45], "Hf36": [1.8, 4.0, 2.41], "Hf37": [4.67, 4.47, 6.2], "Hf38": [2.86, 7.19, 8.1], "Hf41": [0.56, 6.75, 10.73], "O42": [7.82, 4.07, 0.89], "O43": [1.91, -0.02, 9.48], "O44": [6.09, 7.33, 3.05], "O46": [3.99, 5.75, 7.51], "O47": [8.95, 2.1, 2.51], "O49": [1.08, 3.07, 8.5], "O51": [6.85, 9.11, 9.78], "O53": [7.2, 1.49, 7.41], "O54": [7.94, 6.42, 4.94], "O56": [0.7, 1.37, 6.3], "O62": [5.38, 2.0, 0.51], "O63": [2.98, 10.8, 4.85], "O64": [8.08, 3.03, 4.62], "O65": [6.74, 4.65, 6.52], "O67": [4.5, 6.06, 4.57], "O70": [1.92, 4.72, 0.2], "O72": [2.94, 8.83, 6.61], "O74": [4.19, 8.41, 9.04], "O75": [5.49, 9.87, 7.25], "O76": [9.79, 9.64, 1.27], "O77": [8.04, 0.86, 10.49], "O78": [5.02, 0.92, 5.45], "O81": [4.39, 10.56, 10.98], "O82": [8.77, 3.31, 7.37], "O83": [1.26, 5.26, 3.99], "O84": [10.03, 3.67, 10.02], "O86": [9.07, 6.24, 7.2], "O87": [5.22, 1.07, 9.04], "O89": [0.26, 0.16, 3.28], "O90": [10.95, 1.36, 0.42], "O91": [6.58, 1.93, 3.12], "O94": [8.97, 0.77, 5.47], "O98": [2.91, 1.02, 7.47], "O99": [10.63, 8.35, 4.0], "O102": [6.52, 4.82, 2.94], "O104": [2.59, 3.83, 6.18], "O105": [8.53, 7.49, 2.44], "O106": [5.99, 7.6, 5.93], "O107": [9.96, 0.62, 8.29], "O108": [1.04, 8.79, 11.09], "O109": [10.8, 3.71, 1.28], "O110": [9.03, 5.02, 3.26], "O111": [4.71, 9.01, 4.4], "Si112": [5.31, 7.51, 4.51]}}, {"charge": "−1", "unpaired_electrons": 0, "carriers": "on or beside the defect", "lowest_of_the_charges_tried_at_fermi_levels": "above 4.66 eV", "formation_energy_in_r2scan_ev": 5.96, "correction_included_in_hse06_ev": 0.06, "bonds_of_the_added_Si": "O at 1.68, O at 1.69, O at 1.73, Al at 2.49 Å", "unpaired_electrons_tried_in_either_method": [0, 2], "starts": {"HSE06": 1, "r²SCAN": 30}, "largest_force_ev_per_angstrom": 0.023, "relaxed_positions_of_atoms_that_moved_over_0.15_angstrom": {"Al2": [1.62, 8.18, 5.3], "Al4": [7.58, 6.15, 3.12], "Al5": [3.98, 1.11, 1.17], "Al7": [4.9, 3.22, 10.3], "Al8": [5.45, 1.14, 7.11], "Al10": [9.51, 4.54, 0.8], "Al11": [4.98, 5.17, 3.18], "Al12": [7.79, 7.38, 9.52], "Al13": [8.87, 1.47, 7.1], "Al16": [3.43, 0.97, 9.21], "Al17": [7.62, 7.18, 6.28], "Al18": [1.81, 2.6, 7.08], "Al19": [4.26, 10.12, 5.85], "Al20": [3.69, 9.65, 3.36], "Al24": [7.67, 3.38, 2.54], "Al25": [10.73, 2.19, 2.2], "Al27": [5.01, 1.79, 3.8], "Hf31": [8.68, 4.55, 5.68], "Hf36": [2.3, 3.86, 2.5], "Hf37": [4.55, 4.76, 6.62], "Hf38": [2.9, 7.14, 8.08], "O43": [1.88, 0.07, 9.49], "O44": [5.99, 6.85, 2.68], "O46": [3.62, 5.31, 8.23], "O47": [8.99, 2.14, 2.41], "O48": [4.42, 7.57, 0.67], "O49": [1.0, 3.02, 8.58], "O51": [6.78, 9.07, 9.61], "O53": [7.15, 1.53, 7.36], "O54": [8.25, 6.29, 4.77], "O56": [0.73, 1.35, 6.27], "O57": [4.96, 4.88, 10.97], "O61": [5.1, 2.96, 7.18], "O62": [5.42, 1.93, 0.5], "O63": [3.07, 10.75, 4.66], "O64": [8.41, 3.06, 4.59], "O65": [6.77, 4.73, 6.61], "O66": [4.37, 0.47, 2.74], "O70": [2.17, 4.61, 0.36], "O72": [2.82, 9.03, 6.55], "O74": [4.11, 8.49, 9.02], "O75": [5.5, 9.87, 7.09], "O76": [9.79, 9.73, 1.24], "O77": [7.99, 0.89, 10.43], "O78": [4.92, 1.05, 5.38], "O79": [3.59, 5.46, 2.18], "O81": [4.4, 10.55, 10.91], "O84": [10.08, 3.94, 10.28], "O87": [5.18, 1.01, 8.93], "O91": [6.65, 1.96, 3.23], "O93": [8.27, 5.57, 9.45], "O94": [8.94, 0.76, 5.49], "O98": [2.88, 1.12, 7.46], "O99": [10.64, 8.41, 3.93], "O100": [6.91, 7.36, 7.93], "O101": [4.15, 3.36, 3.48], "O102": [6.62, 4.61, 3.21], "O104": [2.63, 3.9, 6.12], "O105": [8.52, 7.57, 2.49], "O106": [4.55, 7.14, 6.78], "O107": [9.92, 0.64, 8.31], "O109": [11.05, 3.84, 1.49], "O110": [9.05, 5.05, 2.66], "O111": [4.77, 8.8, 4.61], "Si112": [5.34, 7.39, 5.31]}}]}